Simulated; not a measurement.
{"formula": "Nb2FeNiSn2", "space_group": "I-42d", "property": "spin–orbit splittings at the band edges", "method": {"name": "r²SCAN with spin–orbit coupling", "program": "dft", "known_error": "In our tests on 11 semiconductors with no atom heavier than tellurium, r²SCAN's split-off energies were typically 5% under the measured ones (in Carrier and Wei, arXiv:cond-mat/0403409), while its gaps are usually too narrow, and its spin splittings have had only one test against measurement (Sakano et al., arXiv:1205.3005)."}, "notes": ["The bands, and so the gap, were made self-consistent with spin–orbit coupling, with no atom moved.", "Coordinates of k are in the reciprocal axes of the conventional cell.", "The remaining notes are on the crystal's structure and ground state.", "In an intermetallic compound, boride, carbide or silicide of a transition metal, the gap in r²SCAN can be too wide as well as too narrow."], "values": {"r²SCAN_gap_without_the_coupling_eV": 0.54, "r²SCAN_gap_with_the_coupling_eV": 0.53, "valence_top_at": "near k = (0.51, 0.48, 0.4)", "conduction_bottom_at": "near k = (0, 0, 0.79)", "valence_spin_splitting_meV": 18, "conduction_spin_splitting_meV": 0}, "structure": {"cell": {"a": 5.955, "c": 11.897}, "sites": [["Nb", "8d", 0.2378, 0.25, 0.125], ["Fe", "4a", 0, 0, 0], ["Ni", "4b", 0, 0, 0.5], ["Sn", "8d", 0.745, 0.25, 0.125]], "relaxed_in": "r²SCAN", "starting_structure": "a calculated one from the Open Quantum Materials Database"}, "ground_state": {"method": "r²SCAN", "program": "dft", "energy_above_hull_meV_per_atom": 0, "magnetic_order": "none"}, "notes_on_the_results": {"notes": ["Without the coupling, neither edge is a threefold level that lies clear of the other bands, so no split-off energy is given.", "Spins at the valence edge: the band's two branches lie 18 meV apart. The edge is a valley away from the k-points at which time reversal makes them meet, so it has no linear coefficient. Of such points the band comes nearest to the edge at the zone-boundary point k = (0.5, 0.5, 0), 9.7 meV lower, near which its branches part by 2αk, with α of 0.10 eV Å along [1 1 0], 0.05 along [0 0 1], and next to nothing at right angles to both.", "Spins at the conduction edge: the band's two branches lie within 1 meV of each other. The edge lies 0.110 Å⁻¹ from the zone-boundary point k = (0, 0, 1), where time reversal makes them meet, and 36 meV lower than the band there. That is more than the splitting, so the edge has been moved by something else, and no linear coefficient describes it."]}, "run_times": {"this_property": ["r²SCAN+SOC single point with band energies (12 atoms, 75 k-points, with a search for the band edges over many further k-points): 69 s on 16 vCPUs (Intel Xeon)."]}}